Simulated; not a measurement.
{"material": "amorphous Ta₀.₇Ca₀.₃O₂.₀₅ on monolayer WS₂", "family": "amorphous insulators on monolayer channels", "design": {"channel": "WS2", "host": "Ta", "guest": "Ca", "share": 0.3, "nitrogen": 0}, "what": "one periodic stack of amorphous Ta₀.₇Ca₀.₃O₂.₀₅ and monolayer WS₂, with two interfaces", "formula": "Ca11Ta26W12H8O80S24", "method": "A stack is periodic, with one perfect trigonal prismatic sheet of 12 formula units between the two faces of a film of the insulator. The film was melted and quenched alone by the learned potential PET-MAD, with every mass set to 25 u, and four hydrogens on each face, which extra anions balance (two H₂O in an oxide). Restraints kept it within 21 Å, the anions apart, and each hydrogen on an anion near its face. That potential, with D3's dispersion, laid the sheet on the film and set the stack's height. Then r²SCAN+rVV10 relaxed its atoms for up to about eight steps at Γ, and r²SCAN at one other k-point lined up the sheet and the film's middle by the potentials at their atoms. The insulator's edges are medians over 6 cells of the glass alone, which PET-MAD quenched and r²SCAN relaxed. They are from PBE0 with 1/ε∞ of exact exchange, in one snapshot of PET-MAD's zero-point and 300 K vibrations. The sheet is cut from the 2H crystal, as r²SCAN+rVV10 relaxes that. Its edges are the free sheet's in HSE06, each moved as spin–orbit coupling moves r²SCAN's. The code is our DFT code, but for the crystal, the spin–orbit shifts and the glass's ε∞, which are VASP's.", "check_against_measurements": {"summary": "This method failed its check, against 20 barriers for holes by photoemission on MoS₂ and WS₂ of one or more layers. A change of insulator was 1.31 eV off (root mean square), where 0.5 was allowed and predicting no change gives 1.28. The values were 1.0 eV off, and the worst, one each of TiO₂ and ZnO, 2.5 eV. Three changes of channel on silica were 0.95 eV off, against 0.57. Six conduction edges by internal photoemission were from 0.4 eV too low to 1.4 eV too high. These figures are from before hydrogen was tethered to the anions in the melt. The channel's gap, which the barrier for electrons subtracts, is unchecked, as are the density, the permittivity and the bonds.", "properties": {}}, "caveats": ["The barriers rest on the dipoles of the film's faces, which the potential and the assumed amount of hydrogen set, and the standard errors leave that out. The potential feels no long-range field, and nothing keeps a film unpolarised. So a stack's barriers are for the film's middle, between faces whose own can differ by 2 eV. An insulator that is grown on a sheet may meet it quite differently, and its screening of the sheet's gap isn't included.", "A stack has a gap if r²SCAN gives it over 0.3 eV at its one k-point. The others are averaged in, and the mean is unsound if they are the majority.", "By our own rule, a cell is partly crystallised if its cations' strongest Bragg peak is over half a perfect crystal's. Glassy ones have 0.15 to 0.4 of it, and some lie between.", "The hybrid's gaps of these glasses can miss those of real films by about 2 eV either way. Silica's is 9.9 eV against a measured 8.9 (Afanas'ev and Stesmans, 2000).", "The quick quench leaves defects in some films, such as molecules of water, or silicon with under four anions."], "this_stack": {"electron_barrier_ev": 0.892, "hole_barrier_ev": 3.042, "r2scan_gap_at_one_k_point_ev": 2.106}, "mean_of_all_stacks": {"electron_barrier_ev": 1.362, "hole_barrier_ev": 2.572, "percent_with_a_gap": 100.0}, "partly_crystallised": false, "strongest_bragg_peak_of_the_cations": 0.296, "closest_pair_across_without_hydrogen": {"atoms": "S–O", "angstrom": 2.83}, "hydrogens_on_no_anion": 0, "quench_ps": 15.3, "structure_from_learned_potential": {"lattice_angstrom": [[10.97, 0.0, 0.0], [-5.485, 9.5, 0.0], [0.0, 0.0, 26.041]], "sites_fractional": [["W", 0.1831, 0.6584, 0.0552], ["S", 0.8496, 0.3243, 0.9959], ["S", 0.8517, 0.3263, 0.1159], ["W", 0.35, 0.9918, 0.056], ["S", 0.0166, 0.658, 0.9957], ["S", 0.0179, 0.6592, 0.1154], ["W", 0.1833, 0.1574, 0.0555], ["S", 0.8504, 0.8255, 0.996], ["S", 0.85, 0.8245, 0.1157], ["W", 0.3509, 0.4917, 0.0543], ["S", 0.0156, 0.1565, 0.9959], ["S", 0.0168, 0.1578, 0.1159], ["W", 0.5165, 0.8255, 0.0557], ["S", 0.1828, 0.4911, 0.9949], ["S", 0.1848, 0.4912, 0.1134], ["W", 0.5182, 0.3252, 0.0556], ["S", 0.1837, 0.9915, 0.9959], ["S", 0.1826, 0.9913, 0.1156], ["W", 0.6833, 0.6581, 0.0556], ["S", 0.3505, 0.3238, 0.9953], ["S", 0.3509, 0.3258, 0.1145], ["W", 0.849, 0.9912, 0.0562], ["S", 0.5182, 0.6602, 0.9953], ["S", 0.5155, 0.6578, 0.1151], ["W", 0.6834, 0.1587, 0.0565], ["S", 0.3502, 0.8257, 0.9956], ["S", 0.3488, 0.824, 0.1155], ["W", 0.8504, 0.4918, 0.0559], ["S", 0.5171, 0.1578, 0.9961], ["S", 0.516, 0.1583, 0.1162], ["W", 0.0169, 0.8247, 0.0554], ["S", 0.6843, 0.4924, 0.9957], ["S", 0.684, 0.4926, 0.1158], ["W", 0.0162, 0.324, 0.0554], ["S", 0.6833, 0.9929, 0.9966], ["S", 0.6825, 0.991, 0.1163], ["O", 0.8371, 0.8341, 0.6105], ["Ta", 0.1386, 0.6584, 0.7732], ["O", 0.0366, 0.2422, 0.2973], ["Ta", 0.4487, 0.8698, 0.4668], ["O", 0.1923, 0.9715, 0.2363], ["Ta", 0.1657, 0.0779, 0.7192], ["O", 0.6887, 0.8803, 0.8941], ["O", 0.8726, 0.6503, 0.4366], ["O", 0.0146, 0.5275, 0.5009], ["O", 0.0897, 0.7371, 0.6575], ["Ta", 0.8842, 0.2648, 0.3161], ["O", 0.0541, 0.4867, 0.3169], ["O", 0.6287, 0.966, 0.4214], ["O", 0.9797, 0.9383, 0.7251], ["O", 0.5652, 0.5748, 0.4127], ["O", 0.2276, 0.2126, 0.7714], ["Ta", 0.2686, 0.4103, 0.7586], ["Ta", 0.0614, 0.2682, 0.642], ["Ta", 0.6914, 0.1287, 0.6526], ["O", 0.0204, 0.1468, 0.5816], ["O", 0.9199, 0.5991, 0.2419], ["O", 0.7189, 0.2019, 0.7192], ["O", 0.6565, 0.2562, 0.6178], ["Ca", 0.8364, 0.377, 0.5575], ["O", 0.7113, 0.0401, 0.5842], ["O", 0.2894, 0.0652, 0.3597], ["Ca", 0.7011, 0.8049, 0.4382], ["Ta", 0.8611, 0.7432, 0.771], ["Ta", 0.8545, 0.0593, 0.5428], ["Ta", 0.3986, 0.6127, 0.6367], ["Ta", 0.2601, 0.956, 0.2971], ["Ta", 0.1149, 0.0334, 0.3928], ["O", 0.4984, 0.0473, 0.4919], ["O", 0.4387, 0.4584, 0.7957], ["Ta", 0.379, 0.4165, 0.4025], ["O", 0.6474, 0.8236, 0.342], ["Ca", 0.4968, 0.0352, 0.7576], ["O", 0.4457, 0.1312, 0.2783], ["O", 0.2105, 0.4343, 0.6205], ["O", 0.7181, 0.3795, 0.4899], ["O", 0.53, 0.2319, 0.8011], ["O", 0.2551, 0.798, 0.4894], ["O", 0.4715, 0.5542, 0.5838], ["O", 0.8435, 0.8164, 0.8325], ["O", 0.4004, 0.8745, 0.307], ["Ca", 0.4328, 0.2114, 0.6333], ["Ta", 0.826, 0.7166, 0.5552], ["Ca", 0.9026, 0.5709, 0.3365], ["Ta", 0.5682, 0.941, 0.3488], ["O", 0.3034, 0.4414, 0.4837], ["O", 0.0911, 0.301, 0.7158], ["O", 0.523, 0.7813, 0.5005], ["O", 0.8284, 0.8931, 0.5118], ["O", 0.1044, 0.621, 0.4062], ["O", 0.582, 0.7594, 0.659], ["Ta", 0.2417, 0.6616, 0.3458], ["O", 0.7294, 0.0773, 0.3113], ["O", 0.6555, 0.5926, 0.5111], ["O", 0.2902, 0.012, 0.7093], ["Ca", 0.2869, 0.0247, 0.5192], ["O", 0.3289, 0.7294, 0.6207], ["O", 0.7964, 0.6867, 0.3167], ["Ta", 0.6863, 0.4911, 0.4458], ["Ta", 0.1434, 0.4577, 0.2526], ["Ta", 0.4398, 0.4361, 0.5229], ["O", 0.1952, 0.2242, 0.4133], ["O", 0.8681, 0.1075, 0.8163], ["O", 0.0017, 0.7733, 0.5277], ["Ta", 0.8403, 0.8667, 0.3183], ["Ca", 0.0789, 0.3941, 0.4445], ["Ta", 0.5624, 0.3936, 0.7722], ["O", 0.4403, 0.3484, 0.3469], ["O", 0.7364, 0.3325, 0.3015], ["O", 0.8939, 0.289, 0.3867], ["O", 0.1458, 0.7585, 0.3205], ["Ca", 0.9096, 0.2832, 0.7658], ["O", 0.879, 0.2019, 0.4983], ["O", 0.0451, 0.7671, 0.7777], ["O", 0.3634, 0.5279, 0.7034], ["O", 0.1285, 0.9265, 0.4447], ["O", 0.0407, 0.8226, 0.9028], ["O", 0.6858, 0.3967, 0.3871], ["O", 0.1894, 0.1725, 0.6589], ["O", 0.8107, 0.5647, 0.5903], ["O", 0.1612, 0.681, 0.8473], ["Ca", 0.8735, 0.5393, 0.6711], ["O", 0.0608, 0.9573, 0.3206], ["O", 0.916, 0.3078, 0.6328], ["O", 0.188, 0.496, 0.7934], ["O", 0.8008, 0.6913, 0.6977], ["O", 0.5062, 0.9915, 0.6685], ["O", 0.8585, 0.9312, 0.2533], ["Ta", 0.277, 0.8563, 0.6556], ["O", 0.5696, 0.9241, 0.8056], ["O", 0.9889, 0.5105, 0.7402], ["O", 0.472, 0.351, 0.4598], ["O", 0.216, 0.3451, 0.2183], ["O", 0.2739, 0.5026, 0.3848], ["Ta", 0.7303, 0.9256, 0.8225], ["O", 0.1438, 0.5801, 0.2089], ["O", 0.835, 0.0492, 0.6728], ["Ca", 0.0783, 0.0988, 0.2396], ["O", 0.3729, 0.2679, 0.5559], ["O", 0.7265, 0.8269, 0.7538], ["O", 0.2981, 0.9806, 0.6034], ["O", 0.3881, 0.7875, 0.3951], ["O", 0.9262, 0.3314, 0.2375], ["O", 0.526, 0.3552, 0.7043], ["O", 0.5546, 0.1154, 0.3709], ["O", 0.9109, 0.9585, 0.3904], ["O", 0.3069, 0.5954, 0.2909], ["Ta", 0.553, 0.2549, 0.3302], ["Ta", 0.0605, 0.6913, 0.4678], ["O", 0.2905, 0.7754, 0.7318], ["Ta", 0.7719, 0.8523, 0.6793], ["O", 0.7514, 0.5443, 0.7846], ["Ca", 0.701, 0.198, 0.4424], ["H", 0.8835, 0.3828, 0.2233], ["H", 0.2815, 0.3778, 0.1899], ["H", 0.0097, 0.6248, 0.2253], ["H", 0.8962, 0.6699, 0.2329], ["H", 0.7472, 0.8522, 0.9122], ["H", 0.9739, 0.8258, 0.8793], ["H", 0.1977, 0.6308, 0.8661], ["H", 0.0818, 0.7754, 0.8842]]}, "structure_after_r2scan": {"lattice_angstrom": [[10.97, 0.0, 0.0], [-5.485, 9.5, 0.0], [0.0, 0.0, 26.041]], "sites_fractional": [["W", 0.2276, 0.6888, 0.0534], ["S", 0.894, 0.3553, 0.9935], ["S", 0.8954, 0.3569, 0.1139], ["W", 0.3943, 0.0224, 0.054], ["S", 0.0612, 0.6889, 0.993], ["S", 0.0616, 0.6901, 0.1136], ["W", 0.2274, 0.1881, 0.0533], ["S", 0.8936, 0.8553, 0.9931], ["S", 0.8946, 0.855, 0.1138], ["W", 0.3949, 0.522, 0.0527], ["S", 0.06, 0.1878, 0.9934], ["S", 0.0595, 0.1869, 0.1137], ["W", 0.5608, 0.8556, 0.0538], ["S", 0.2272, 0.5218, 0.9927], ["S", 0.2299, 0.5223, 0.1125], ["W", 0.5613, 0.3553, 0.0538], ["S", 0.2287, 0.0226, 0.9932], ["S", 0.227, 0.0219, 0.1137], ["W", 0.7274, 0.6886, 0.0536], ["S", 0.3947, 0.3544, 0.993], ["S", 0.3941, 0.3557, 0.1135], ["W", 0.8928, 0.0212, 0.0537], ["S", 0.5612, 0.6892, 0.9933], ["S", 0.5604, 0.688, 0.1138], ["W", 0.7277, 0.1892, 0.0543], ["S", 0.3947, 0.8561, 0.9934], ["S", 0.3935, 0.8547, 0.1141], ["W", 0.895, 0.5229, 0.0536], ["S", 0.5614, 0.1886, 0.9937], ["S", 0.5608, 0.189, 0.1145], ["W", 0.0613, 0.8558, 0.053], ["S", 0.7276, 0.522, 0.9934], ["S", 0.7281, 0.5224, 0.1139], ["W", 0.0611, 0.3554, 0.0535], ["S", 0.727, 0.0235, 0.994], ["S", 0.7271, 0.0217, 0.1145], ["O", 0.822, 0.8261, 0.6109], ["Ta", 0.1318, 0.6564, 0.7742], ["O", 0.0226, 0.2268, 0.2988], ["Ta", 0.4337, 0.8551, 0.468], ["O", 0.1758, 0.9547, 0.2361], ["Ta", 0.1526, 0.0699, 0.7211], ["O", 0.6728, 0.8683, 0.8935], ["O", 0.8557, 0.6378, 0.438], ["O", 0.9982, 0.518, 0.5023], ["O", 0.0791, 0.7331, 0.6577], ["Ta", 0.8701, 0.2495, 0.3175], ["O", 0.039, 0.4724, 0.3174], ["O", 0.6128, 0.9513, 0.4225], ["O", 0.9658, 0.9309, 0.7265], ["O", 0.5509, 0.5624, 0.4141], ["O", 0.2169, 0.2072, 0.7722], ["Ta", 0.2555, 0.4048, 0.7607], ["Ta", 0.0443, 0.2591, 0.6444], ["Ta", 0.6779, 0.1204, 0.6543], ["O", 0.0051, 0.1401, 0.583], ["O", 0.9039, 0.5811, 0.2407], ["O", 0.7074, 0.1938, 0.7209], ["O", 0.6384, 0.2442, 0.6193], ["Ca", 0.8188, 0.3656, 0.5582], ["O", 0.6974, 0.0308, 0.5863], ["O", 0.2746, 0.052, 0.3601], ["Ca", 0.6889, 0.7937, 0.4385], ["Ta", 0.8521, 0.7385, 0.7718], ["Ta", 0.8394, 0.0485, 0.5444], ["Ta", 0.3839, 0.6042, 0.638], ["Ta", 0.2419, 0.9411, 0.2973], ["Ta", 0.1012, 0.0225, 0.3931], ["O", 0.4846, 0.0337, 0.4923], ["O", 0.4255, 0.4527, 0.7974], ["Ta", 0.3636, 0.4038, 0.4027], ["O", 0.6316, 0.8085, 0.3431], ["Ca", 0.4828, 0.0281, 0.7595], ["O", 0.4294, 0.1158, 0.2791], ["O", 0.1944, 0.4261, 0.6234], ["O", 0.6986, 0.3647, 0.4909], ["O", 0.5196, 0.2276, 0.8016], ["O", 0.24, 0.7869, 0.4899], ["O", 0.4564, 0.5428, 0.5858], ["O", 0.8345, 0.8129, 0.8326], ["O", 0.3832, 0.8592, 0.3086], ["Ca", 0.418, 0.2081, 0.6341], ["Ta", 0.811, 0.707, 0.5559], ["Ca", 0.8863, 0.5563, 0.3341], ["Ta", 0.5523, 0.9262, 0.3501], ["O", 0.287, 0.433, 0.4848], ["O", 0.0765, 0.2951, 0.7179], ["O", 0.5076, 0.7657, 0.5017], ["O", 0.8143, 0.8832, 0.5126], ["O", 0.0883, 0.6097, 0.4071], ["O", 0.5685, 0.749, 0.6607], ["Ta", 0.2266, 0.6495, 0.3458], ["O", 0.716, 0.0615, 0.3135], ["O", 0.6409, 0.5812, 0.5125], ["O", 0.2803, 0.0079, 0.709], ["Ca", 0.2771, 0.0176, 0.5192], ["O", 0.3175, 0.7231, 0.6212], ["O", 0.7851, 0.6774, 0.3174], ["Ta", 0.6699, 0.4777, 0.4461], ["Ta", 0.1283, 0.4408, 0.2529], ["Ta", 0.4242, 0.4286, 0.5236], ["O", 0.1836, 0.2134, 0.4144], ["O", 0.8522, 0.0988, 0.8165], ["O", 0.9864, 0.7636, 0.5285], ["Ta", 0.8254, 0.8562, 0.3186], ["Ca", 0.0647, 0.3864, 0.4459], ["Ta", 0.5489, 0.3884, 0.7731], ["O", 0.4255, 0.3363, 0.3475], ["O", 0.7202, 0.3152, 0.3027], ["O", 0.8808, 0.2763, 0.3882], ["O", 0.1282, 0.7437, 0.3204], ["Ca", 0.8966, 0.2818, 0.7697], ["O", 0.8616, 0.1901, 0.4999], ["O", 0.0368, 0.7641, 0.7784], ["O", 0.3482, 0.5221, 0.7053], ["O", 0.1119, 0.9128, 0.4445], ["O", 0.0783, 0.8715, 0.8942], ["O", 0.6687, 0.3817, 0.388], ["O", 0.1719, 0.1634, 0.6609], ["O", 0.7976, 0.5557, 0.5912], ["O", 0.1766, 0.6998, 0.8462], ["Ca", 0.8661, 0.5353, 0.6718], ["O", 0.0479, 0.9486, 0.3205], ["O", 0.9006, 0.3015, 0.6344], ["O", 0.1749, 0.4916, 0.7953], ["O", 0.792, 0.6869, 0.6981], ["O", 0.4944, 0.9807, 0.6704], ["O", 0.8441, 0.9207, 0.2536], ["Ta", 0.2665, 0.8516, 0.6558], ["O", 0.5526, 0.9112, 0.8056], ["O", 0.9782, 0.5078, 0.7422], ["O", 0.4554, 0.3407, 0.4607], ["O", 0.2075, 0.3316, 0.2207], ["O", 0.2592, 0.4909, 0.3846], ["Ta", 0.7153, 0.9168, 0.8224], ["O", 0.1232, 0.5551, 0.2074], ["O", 0.8251, 0.0422, 0.6737], ["Ca", 0.0641, 0.085, 0.2384], ["O", 0.3582, 0.2599, 0.5562], ["O", 0.7116, 0.8165, 0.7545], ["O", 0.2894, 0.9765, 0.6038], ["O", 0.3716, 0.7737, 0.3965], ["O", 0.9102, 0.3116, 0.2391], ["O", 0.5084, 0.3503, 0.7054], ["O", 0.5383, 0.1004, 0.3717], ["O", 0.897, 0.9472, 0.3902], ["O", 0.2904, 0.5849, 0.2903], ["Ta", 0.5363, 0.2395, 0.3306], ["Ta", 0.045, 0.6808, 0.4682], ["O", 0.2793, 0.7691, 0.7309], ["Ta", 0.7585, 0.8436, 0.68], ["O", 0.7386, 0.539, 0.7843], ["Ca", 0.6859, 0.1856, 0.4428], ["H", 0.8642, 0.3596, 0.2246], ["H", 0.2722, 0.3693, 0.1919], ["H", 0.9906, 0.6, 0.2229], ["H", 0.8801, 0.6498, 0.2287], ["H", 0.7356, 0.8453, 0.9115], ["H", 0.9951, 0.854, 0.8753], ["H", 0.2211, 0.6589, 0.8661], ["H", 0.1102, 0.8124, 0.8781]]}, "definitions": "The barrier for holes is the channel's valence edge less the insulator's, and that for electrons is the insulator's conduction edge less the channel's. By our own rule, the glass's valence edge passes over one filled level for every 20 anions, which in oxides usually puts it 0.2 to 0.7 eV under the highest, and with nitrogen can put it further. Its conduction edge passes over up to as many empty levels that are spread over fewer than ten atoms.", "run_times": ["r²SCAN and HSE06 on the channel in our DFT code, 2 runs (3 to 12 atoms): 22 to 28 s each on 16 vCPUs (AMD EPYC, Intel Xeon).", "melt, quench and vibrations of the glass with PET-MAD, 6 runs (104 atoms): 1,608 to 1,800 s each on 4 vCPUs (AMD EPYC).", "r²SCAN relaxation of the glass in our DFT code, 6 runs (104 atoms): 127 to 1,175 s each on 16 vCPUs (AMD EPYC, Intel Xeon).", "levels of the glass in our DFT code, once with HSE06 and twice with dielectric-dependent PBE0, 6 runs (104 atoms): 307 to 960 s each on 16 vCPUs (AMD EPYC, Intel Xeon).", "melt and quench of the film with PET-MAD, 16 runs (125 atoms): 1,939 to 2,838 s each on 4 vCPUs (AMD EPYC).", "relaxation of the sheet on the film with PET-MAD and D3, 16 runs (161 atoms): 454 to 661 s each on 4 vCPUs (AMD EPYC).", "r²SCAN+rVV10 relaxation of the stack in our DFT code, 16 runs (161 atoms): 71 to 257 s each on 16 vCPUs (AMD EPYC, Intel Xeon)."]}